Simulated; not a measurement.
{"formula": "Ti2Pt2In", "space_group": "P4/mbm", "property": "plasma frequency and Fermi velocity", "method": {"name": "r²SCAN", "program": "The DFT code and BoltzTraP2 26.3.1", "known_error": "In our tests on 28 metals, its plasma frequencies missed the measured ones by 13% in the median and were mostly too high, most of all in the magnets Fe and FeSn, at 1.7 and 2.6 times the measured."}, "notes": ["BoltzTraP2 interpolated the bands from 315 irreducible k-points. The sums over the Fermi surface are at 300 K, without spin–orbit coupling. The plasma frequency is Drude's, unscreened. All electrons are taken to have one mean free path λ, which isn't calculated. Correlations that make electrons heavier are left out."], "values": {"plasma_frequency_eV": 4.06, "rms_fermi_velocity_1e5_m_per_s": 4.04, "resistivity_times_mean_free_path_1e-16_ohm_m2": 14.0, "lowest_plasma_frequency_eV": 2.76, "highest_plasma_frequency_eV": 5.84, "resistivity_times_mean_free_path_along_best_axis_1e-16_ohm_m2": 8.24, "resistivity_times_mean_free_path_along_worst_axis_1e-16_ohm_m2": 21.5}, "structure": {"cell": {"a": 7.386, "c": 3.135}, "sites": [["Ti", "4g", 0.1659, 0.6659, 0], ["Pt", "4h", 0.3688, 0.8688, 0.5], ["In", "2b", 0, 0, 0.5]], "relaxed_in": "r²SCAN", "starting_structure": "a calculated one from the Alexandria database"}, "ground_state": {"method": "r²SCAN", "program": "dft", "energy_above_hull_meV_per_atom": 14, "magnetic_order": "none"}, "notes_on_the_results": {"notes": ["The plasma frequency is 2.76 eV in the ab plane and 5.84 along c, with a root mean square of 4.06. On their own k-mesh, these sums have 0.66 states per eV and atom at the Fermi level.", "The resistivity times λ is 21.5 × 10⁻¹⁶ Ω m² in the ab plane and 8.24 along c, with a harmonic mean of 14.0.", "The remaining notes are on the crystal's structure and ground state.", "The crystal lies 14 meV per atom above another structure of this formula, one built by analogy with a form of Ti₂Ni₂In, in space group P4_2/mnm."]}, "run_times": {"this_property": ["r²SCAN single point with band energies (10 atoms, 252 k-points, bands at 60 k-points): 18 s on 4 vCPUs (Intel Xeon).", "r²SCAN single point with band energies, 4 runs (10 atoms, 252 k-points): from 7 s (bands at 315 k-points) to 14 s (bands at 320 k-points) on 16 vCPUs, summing to 42 s.", "BoltzTraP2, band interpolation and Boltzmann transport, 3 runs (10 atoms, 8 bands): from 3 s (60 irreducible k-points) to 4 s (315 irreducible k-points) on 4 vCPUs (AMD EPYC), summing to 11 s.", "Together these used 13 vCPU-minutes."]}}